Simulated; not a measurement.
{"formula": "C4H12N2O6V2", "space_group": "P2_1/c", "property": "refractive index and optical absorption", "method": {"name": "r²SCAN+U+rVV10 by independent particles, moved to HSE06's gap, without excitons, local fields, phonons or spin–orbit coupling", "program": "dft", "known_error": "In our tests on 54 crystals with direct gaps over 1.2 eV, it missed the refractive index measured below the gap by 3% on average, while Abbe numbers were about a quarter too high, and absorption near the edge was often only half the measured."}, "notes": ["Local fields would lower the index and the absorption most for light polarised perpendicular to its chains.", "The onsets share the error of HSE06's gap. In our tests on 35 oxides of early transition metals to which it gave over 4 eV, HSE06's gap was always wider than the measured one, mostly an edge of absorption, by 1.0 eV on average.", "The remaining notes are on the crystal's structure and ground state.", "In our tests on oxides, the gap in r²SCAN with a U missed measured ones by 0.5 eV on average, and was about as often too wide as too narrow."], "values": {"refractive_index_at_long_wavelengths": 1.8, "electronic_permittivity": 3.24, "refractive_index_at_589_nm": 1.84, "refractive_index_at_589_nm_by_polarisation": {"at 5° from c": 1.78, "along b": 1.83, "nearly perpendicular to the bc plane": 1.9}, "birefringence_at_long_wavelengths": 0.109, "birefringence_at_589_nm": 0.118, "abbe_number": 32, "onset_of_direct_absorption_at_1_per_μm_eV": 4.98, "onset_above_band_gap_eV": 0.06, "onset_of_direct_absorption_at_10_per_μm_eV": 5.08, "direct_absorption_at_589_nm_per_μm": 0, "efficiency_of_an_ideal_solar_cell_0.5_μm_thick_by_direct_absorption_percent": 0.0}, "structure": {"cell": {"a": 6.004, "b": 14.129, "c": 5.482, "beta": 101.82}, "sites": [["N", "4e", 0.1425, 0.0777, 0.4595], ["H", "4e", 0.0314, 0.6543, 0.808], ["H", "4e", 0.0431, 0.1111, 0.3013], ["H", "4e", 0.125, 0.0554, 0.8323], ["H", "4e", 0.2882, 0.1178, 0.5124], ["H", "4e", 0.2913, 0.5197, 0.7527], ["H", "4e", 0.3143, 0.5486, 0.0735], ["V", "4e", 0.4186, 0.6913, 0.4831], ["C", "4e", -0.0118, 0.5808, 0.8367], ["C", "4e", 0.2012, 0.5217, 0.9058], ["O", "4e", 0.1424, 0.6739, 0.3939], ["O", "4e", 0.4484, 0.1001, 0.0958], ["O", "4e", 0.5033, 0.2062, 0.681]], "relaxed_in": "r²SCAN+U+rVV10 (U = 1 eV on V)", "starting_structure": "a measured one from the Crystallography Open Database"}, "ground_state": {"method": "r²SCAN+U+rVV10", "program": "dft", "energy_above_hull_meV_per_atom": 138, "magnetic_order": "none"}, "notes_on_the_results": {"notes": ["Every transition is moved up by 1.22 eV, which makes the least direct gap 4.96 eV, as in HSE06. The band gap in HSE06 is 4.92 eV, and without phonons nothing is absorbed between the two.", "The transition across r²SCAN+U+rVV10's least direct gap, at Γ, is weak: its Kane energy 2|p|²/m is 0.02 eV, as a mean over polarisations. That is summed over the 2 transitions within about 0.03 eV of the lowest. The first transition at that point whose mean Kane energy is 1 eV or more lies 1.27 eV higher.", "Some polarisation reaches 1 per μm at 4.96 eV, and at 5.04 eV all of them do, a spread of 0.09 eV. The first polarisation lies along b and the last perpendicular to the ab plane, 90° apart.", "Up to 12 eV, the mean ε₂, smoothed by 0.1 eV, has 7 peaks, of which the lowest in energy and the most prominent are 1.3 at 5.2 eV, 3.4 at 5.8 eV, 3.3 at 6.3 eV and 3.7 at 9.1 eV."]}, "run_times": {"this_property": ["HSE06 single point with band energies (52 atoms, 12 k-points, bands at 6 k-points): 23 s on 16 vCPUs (AMD EPYC).", "r²SCAN+U+rVV10 single point with independent-particle optics (52 atoms, 96 k-points, 237 bands, k·p interpolation between the k-points): 89 s on 16 vCPUs (AMD EPYC).", "r²SCAN+U+rVV10 single point with independent-particle optics (52 atoms, 96 k-points, 1 k-point for the optics, 96 empty bands): 46 s on 16 vCPUs (AMD EPYC).", "Together these used 42 vCPU-minutes."]}}